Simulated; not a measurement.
{"material": "amorphous SiO₂/largely crystalline HfO₂ with an oxide layer of 75% Tl and 25% Lu", "family": "dipole layers between amorphous silica and largely crystalline hafnia", "design": {"dopant": "Tl", "codopant": "Lu", "share": 25}, "added_cations_1e14_per_cm2": {"Lu": 1.81, "Tl": 5.44}, "method": "Learned potentials made this structure. NEP89 quenched the two films, and PET-MAD relaxed them, and then, with every mass set to 25 u, melted the middle of the stack at 5000 K, held it at 3200 K for 4.5 ps, cooled it to 1400 K in 9 ps and then to 100 K, and relaxed it. r²SCAN at 500 eV (PAW, Γ point, dipole correction) then relaxed it for up to 12 steps, towards 0.12 eV/Å. Atoms tagged 0 stayed where the potentials put them, and those tagged 2 moved as one body. The undoped stacks' and crystalline oxides' values were calculated beforehand in the DFT code, with the same PAW files. A threshold shift is the vacuum step of a blank, which is the same stack with a layer of HfO₂, less this stack's.", "check_against_measurements": "This method missed its check: for six elements, differences between mean shifts were 0.32 V off, where 0.25 was allowed and predicting no change gives 0.44. That supports a large change's direction, and not its size. The other quantities are unchecked. No measured shift was compared for Lu. No measured shift was compared for Tl.", "limits": "There is no silicon channel, gate metal or fixed charge, and the layer was put at the interface by hand. The potentials have no explicit long-range electrostatics. PET-MAD's energies favour large dipoles more than r²SCAN's do, so it probably exaggerates differences between layers. The slab's free faces can set its gap. The melt's height is fixed by an assumed volume for each oxide, which the added thickness mostly repeats.", "note": "This is one small glass. Its step scatters from glass to glass by 0.6 to 1.2 V, depending on the layer, so only the mean of many is a prediction. A state's shares are as the DFT code divides it among the atoms, and another division would give other shares.", "zero_of_the_shifts": "The blank only adds HfO₂ to HfO₂, which should shift nothing, yet its vacuum step lies 0.26 ± 0.05 V from that of the stack with no layer, for an unknown cause. So the zero of these shifts is unsure by about that much, and those from the blank were mostly more negative than the measured ones.", "threshold_shift_of_all_cells_V": {"mean": -0.872, "standard_error": 0.071, "cells": 125, "mean_from_the_stack_with_no_layer": -0.607}, "r2SCAN": {"vacuum_step_hafnia_less_silica_eV": 0.054, "slab_gap_eV": 2.978, "highest_filled_state_shares": {"Si": 0.01, "O": 0.56, "Hf": 0.02, "Tl": 0.39, "Lu": 0.01}, "lowest_empty_state_shares": {"Si": 0.03, "O": 0.31, "Hf": 0.02, "Tl": 0.65, "Lu": 0.0}, "threshold_shift_V": -1.68, "largest_force_left_eV_per_angstrom": 0.093, "dopants": {"Lu": {"effective_coordination_number": 4.72, "oxygen_bond_angstrom": 2.156, "share_of_its_oxygens_on_Si": 0.45, "share_of_its_oxygens_on_Hf": 0.73}, "Tl": {"effective_coordination_number": 3.03, "oxygen_bond_angstrom": 2.569, "share_of_its_oxygens_on_Si": 0.58, "share_of_its_oxygens_on_Hf": 0.58}}, "Si_O_Si_bridges": 44, "oxygens_on_one_Si": 9, "O_O_bonds": 0}, "structure_from_the_learned_potentials": {"cell_angstrom": [10.5, 10.5, 29.0], "elements": "Si Si O O Si O O Si O Si Si Si O O O O Si Si O O O O Si O O O O O Si O Si O O O O O Si O Si O Si O O O O O O O O O Si O Si Si Si Si O Si O O O O O Si Si O O O O O O Si O O O O O O Hf O O O O O Hf O O Hf O Hf O O Hf O O O Hf Hf O Hf Hf O O Hf O O O O Hf Hf O Hf Hf Hf O O O O Hf O O O O O O O Hf O Hf Hf O O Hf O O O O Hf Hf Hf O Hf O O Tl O Lu Tl O O Tl O Lu Tl Tl O O Tl", "tags": "10011110111001011101001010100101101010011100011111101000111000010011101011221221211222222111112112122221121222212121111222111111212221212121112211111111111111", "positions_angstrom": [[5.428, 3.098, 16.693], [10.06, 7.42, 6.236], [2.42, 7.739, 7.375], [3.368, 8.006, 9.724], [9.887, 0.872, 12.642], [0.893, 3.141, 9.704], [4.717, 4.564, 12.67], [6.4, 3.985, 6.783], [3.463, 8.058, 12.173], [1.57, 2.31, 10.971], [7.361, 2.374, 11.752], [7.18, 6.887, 5.93], [9.618, 8.591, 7.288], [0.462, 9.409, 16.412], [2.889, 2.609, 8.299], [0.574, 9.45, 9.58], [3.636, 4.484, 11.453], [8.286, 3.807, 9.301], [6.654, 5.325, 5.84], [9.38, 5.004, 9.448], [2.307, 5.9, 5.579], [6.117, 7.909, 5.199], [5.734, 3.918, 13.765], [0.992, 3.598, 6.773], [4.246, 4.296, 9.936], [8.722, 7.001, 5.37], [9.669, 10.043, 11.728], [6.251, 1.048, 8.347], [8.091, 9.01, 7.653], [6.664, 2.04, 17.005], [3.432, 8.661, 8.225], [2.694, 3.186, 11.721], [1.123, 8.259, 11.836], [0.709, 1.144, 8.22], [7.515, 3.697, 10.777], [4.889, 4.062, 7.352], [10.134, 6.105, 10.464], [2.571, 5.163, 8.053], [4.986, 8.916, 5.824], [1.131, 6.569, 10.045], [1.557, 0.121, 9.126], [8.58, 2.163, 9.064], [0.806, 8.001, 5.332], [0.138, 6.085, 6.997], [6.625, 2.439, 6.202], [6.298, 2.645, 12.911], [6.961, 1.1, 10.82], [9.783, 5.574, 11.942], [2.163, 0.903, 10.413], [9.369, 7.632, 10.462], [2.405, 7.336, 11.024], [2.778, 10.134, 8.218], [10.394, 8.827, 10.903], [1.266, 2.675, 8.108], [3.678, 4.028, 8.419], [6.469, 0.862, 6.722], [2.788, 5.814, 11.588], [0.627, 0.146, 15.33], [6.824, 5.001, 14.238], [7.447, 4.266, 7.982], [7.717, 10.283, 6.666], [4.834, 8.659, 7.431], [3.55, 8.438, 5.138], [7.542, 0.885, 9.318], [1.484, 5.181, 6.827], [7.299, 7.582, 7.416], [0.596, 1.833, 12.173], [8.042, 9.829, 9.102], [8.661, 1.904, 12.556], [5.354, 0.035, 5.797], [9.955, 0.388, 14.196], [2.321, 7.546, 5.76], [5.84, 10.056, 16.601], [4.924, 1.121, 19.5], [3.681, 4.385, 23.811], [6.126, 7.879, 23.859], [8.708, 3.718, 15.915], [6.446, 6.127, 22.047], [7.563, 0.879, 22.327], [5.633, 9.148, 18.957], [3.725, 6.124, 21.85], [2.001, 10.46, 14.551], [4.688, 6.775, 18.55], [8.98, 9.627, 21.85], [7.563, 4.378, 22.333], [8.934, 7.879, 23.808], [3.68, 0.88, 23.802], [2.314, 7.876, 22.328], [6.121, 0.875, 23.852], [0.559, 7.375, 16.839], [3.056, 9.523, 17.984], [4.093, 8.421, 15.266], [8.997, 9.607, 19.662], [9.124, 2.692, 18.57], [8.927, 0.881, 23.803], [6.073, 4.536, 17.097], [6.459, 0.41, 18.416], [10.228, 6.127, 23.436], [8.082, 5.829, 18.074], [2.314, 4.378, 22.333], [4.979, 9.625, 23.43], [6.445, 2.629, 22.044], [1.2, 9.628, 22.049], [6.203, 5.43, 18.93], [8.417, 10.472, 17.747], [6.125, 4.374, 23.862], [4.696, 4.353, 19.559], [8.973, 2.632, 21.85], [4.976, 6.126, 23.438], [2.311, 0.879, 22.331], [3.724, 2.635, 21.852], [9.127, 6.237, 19.729], [7.566, 7.877, 22.332], [3.534, 2.651, 19.584], [1.195, 6.126, 22.041], [1.81, 6.234, 18.002], [10.433, 0.499, 19.726], [7.902, 7.869, 20.246], [10.481, 2.787, 19.974], [8.932, 4.385, 23.808], [3.727, 9.625, 21.846], [1.194, 2.628, 22.041], [9.45, 6.635, 15.917], [4.085, 2.719, 17.489], [2.361, 4.289, 20.286], [2.562, 0.761, 20.195], [8.84, 2.029, 16.854], [6.514, 7.206, 16.345], [10.226, 9.626, 23.438], [3.06, 6.084, 19.551], [0.876, 7.875, 23.858], [0.87, 0.879, 23.86], [4.976, 2.628, 23.437], [7.586, 0.511, 20.141], [0.874, 4.375, 23.858], [7.526, 4.769, 20.254], [3.683, 7.878, 23.801], [3.888, 9.676, 19.784], [10.225, 2.628, 23.435], [7.79, 5.561, 16.076], [1.583, 2.479, 18.682], [4.964, 8.304, 16.996], [6.45, 9.626, 22.039], [8.973, 6.129, 21.85], [1.902, 3.949, 16.58], [0.329, 1.381, 16.388], [1.371, 0.362, 18.228], [4.776, 0.285, 14.496], [10.347, 4.7, 19.917], [5.054, 3.219, 15.087], [7.9, 9.045, 15.415], [10.07, 7.919, 18.781], [2.486, 8.408, 14.004], [5.365, 8.97, 11.233], [0.479, 4.869, 13.818], [2.701, 7.94, 20.24], [1.507, 7.009, 15.161], [7.464, 6.361, 12.136]]}, "structure_after_r2SCAN": {"cell_angstrom": [10.5, 10.5, 29.0], "elements": "Si Si O O Si O O Si O Si Si Si O O O O Si Si O O O O Si O O O O O Si O Si O O O O O Si O Si O Si O O O O O O O O O Si O Si Si Si Si O Si O O O O O Si Si O O O O O O Si O O O O O O Hf O O O O O Hf O O Hf O Hf O O Hf O O O Hf Hf O Hf Hf O O Hf O O O O Hf Hf O Hf Hf Hf O O O O Hf O O O O O O O Hf O Hf Hf O O Hf O O O O Hf Hf Hf O Hf O O Tl O Lu Tl O O Tl O Lu Tl Tl O O Tl", "tags": "10011110111001011101001010100101101010011100011111101000111000010011101011221221211222222111112112122221121222212121111222111111212221212121112211111111111111", "positions_angstrom": [[5.39, 3.032, 16.574], [10.06, 7.42, 6.236], [2.42, 7.739, 7.375], [3.337, 7.99, 9.704], [9.814, 0.888, 12.583], [0.886, 3.14, 9.692], [4.634, 4.617, 12.638], [6.4, 3.985, 6.783], [3.41, 7.92, 12.132], [1.543, 2.291, 10.959], [7.295, 2.371, 11.712], [7.18, 6.887, 5.93], [9.618, 8.591, 7.288], [0.439, 9.295, 16.214], [2.889, 2.609, 8.299], [0.552, 9.434, 9.52], [3.58, 4.462, 11.42], [8.277, 3.795, 9.298], [6.654, 5.325, 5.84], [9.368, 4.993, 9.418], [2.307, 5.9, 5.579], [6.117, 7.909, 5.199], [5.659, 3.902, 13.677], [0.992, 3.598, 6.773], [4.25, 4.289, 9.924], [8.722, 7.001, 5.37], [9.625, 10.078, 11.635], [6.251, 1.048, 8.347], [8.091, 9.01, 7.653], [6.607, 1.951, 16.841], [3.432, 8.661, 8.225], [2.701, 3.125, 11.695], [1.074, 8.254, 11.768], [0.709, 1.144, 8.22], [7.48, 3.69, 10.744], [4.889, 4.062, 7.352], [10.071, 6.133, 10.42], [2.571, 5.163, 8.053], [4.986, 8.916, 5.824], [1.056, 6.592, 9.957], [1.543, 0.107, 9.114], [8.581, 2.155, 9.052], [0.806, 8.001, 5.332], [0.138, 6.085, 6.997], [6.625, 2.439, 6.202], [6.159, 2.624, 12.792], [6.943, 1.076, 10.795], [9.709, 5.635, 11.9], [2.125, 0.873, 10.417], [9.31, 7.659, 10.389], [2.337, 7.29, 10.958], [2.778, 10.134, 8.218], [10.348, 8.838, 10.844], [1.266, 2.675, 8.108], [3.678, 4.028, 8.419], [6.469, 0.862, 6.722], [2.642, 5.731, 11.471], [0.572, 0.088, 15.208], [6.804, 4.939, 14.104], [7.447, 4.266, 7.982], [7.717, 10.283, 6.666], [4.834, 8.659, 7.431], [3.55, 8.438, 5.138], [7.544, 0.879, 9.312], [1.484, 5.181, 6.827], [7.299, 7.582, 7.416], [0.521, 1.854, 12.128], [8.039, 9.824, 9.092], [8.584, 1.921, 12.542], [5.354, 0.035, 5.797], [9.864, 0.368, 14.118], [2.321, 7.546, 5.76], [5.791, 9.965, 16.432], [4.883, 1.021, 19.344], [3.658, 4.278, 23.64], [6.103, 7.772, 23.687], [8.666, 3.62, 15.775], [6.423, 6.02, 21.875], [7.54, 0.772, 22.155], [5.602, 9.05, 18.786], [3.702, 6.017, 21.679], [1.924, 10.444, 14.386], [4.633, 6.689, 18.375], [8.956, 9.52, 21.678], [7.54, 4.271, 22.161], [8.91, 7.772, 23.636], [3.656, 0.773, 23.63], [2.291, 7.769, 22.157], [6.098, 0.767, 23.68], [0.503, 7.274, 16.692], [3.026, 9.412, 17.814], [4.026, 8.361, 15.116], [8.945, 9.499, 19.49], [9.072, 2.571, 18.415], [8.904, 0.774, 23.632], [6.05, 4.452, 16.988], [6.403, 0.321, 18.259], [10.204, 6.02, 23.264], [8.042, 5.755, 17.928], [2.291, 4.271, 22.161], [4.956, 9.518, 23.259], [6.422, 2.522, 21.873], [1.176, 9.52, 21.877], [6.167, 5.369, 18.814], [8.366, 10.366, 17.56], [6.102, 4.267, 23.691], [4.685, 4.259, 19.412], [8.95, 2.525, 21.679], [4.953, 6.018, 23.267], [2.288, 0.772, 22.16], [3.701, 2.528, 21.68], [9.103, 6.124, 19.573], [7.543, 7.77, 22.161], [3.498, 2.56, 19.434], [1.172, 6.019, 21.87], [1.754, 6.127, 17.845], [10.385, 0.376, 19.585], [7.861, 7.751, 20.074], [10.408, 2.673, 19.833], [8.908, 4.278, 23.637], [3.704, 9.518, 21.674], [1.171, 2.52, 21.87], [9.406, 6.536, 15.755], [4.045, 2.638, 17.356], [2.342, 4.2, 20.112], [2.533, 0.64, 20.023], [8.785, 1.92, 16.7], [6.46, 7.11, 16.182], [10.203, 9.519, 23.266], [3.023, 5.992, 19.385], [0.853, 7.768, 23.687], [0.847, 0.772, 23.688], [4.953, 2.52, 23.266], [7.548, 0.406, 19.965], [0.851, 4.268, 23.687], [7.516, 4.67, 20.088], [3.66, 7.771, 23.629], [3.853, 9.57, 19.623], [10.202, 2.521, 23.264], [7.756, 5.466, 15.957], [1.534, 2.374, 18.555], [4.921, 8.208, 16.842], [6.427, 9.519, 21.867], [8.95, 6.022, 21.678], [1.877, 3.841, 16.478], [0.302, 1.292, 16.293], [1.335, 0.254, 18.099], [4.665, 0.255, 14.417], [10.317, 4.583, 19.774], [4.983, 3.199, 14.984], [7.809, 8.942, 15.222], [10.03, 7.819, 18.597], [2.374, 8.344, 13.923], [5.259, 8.994, 11.314], [0.367, 4.791, 13.781], [2.658, 7.838, 20.069], [1.463, 6.866, 15.026], [7.403, 6.437, 12.132]]}, "run_times": ["melt and quench of 2 cells with the learned potential PET-MAD, 64 runs (158 atoms): 1,978 to 5,809 s each on 4 vCPUs (AMD EPYC, Intel Xeon).", "r²SCAN relaxation, 126 runs (158 atoms): 113 to 1,008 s each on 16 vCPUs (AMD EPYC, Intel Xeon).", "HSE06 single point, 3 runs (158 atoms): 393 to 486 s each on 16 vCPUs (AMD EPYC)."]}